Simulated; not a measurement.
{"formula": "CsSbO(OH)4", "space_group": "P-1", "property": "band gap", "method": {"name": "HSE06, without phonons or spin–orbit coupling, but for the values that name the coupling", "program": "dft"}, "notes": ["The change that spin–orbit coupling makes to the gap is from HSE06 made self-consistent with it.", "Coordinates of k are in the reciprocal axes of the conventional cell."], "values": {"band_gap_eV": 5.43, "gap_type": "indirect", "valence_top_at": "zone-boundary point k = (0, 0.5, 0)", "conduction_bottom_at": "Γ", "least_direct_gap_eV": 5.48, "least_direct_gap_at": "Γ", "band_gap_with_spin_orbit_eV": 5.43, "least_direct_gap_with_spin_orbit_eV": 5.49}, "structure": {"cell": {"a": 6.514, "b": 6.559, "c": 7.506, "alpha": 90.54, "beta": 109.49, "gamma": 112.58}, "sites": [["Cs", "2i", 0.1684, 0.0159, 0.2868], ["Sb", "2i", 0.4603, 0.6332, 0.1423], ["O", "2i", 0.2212, 0.5579, 0.2667], ["O", "2i", 0.2477, 0.7308, 0.9358], ["O", "2i", 0.3158, 0.3251, 0.9959], ["O", "2i", 0.3321, 0.4541, 0.6331], ["O", "2i", 0.3679, 0.0573, 0.7222], ["H", "2i", 0.0833, 0.6171, 0.8752], ["H", "2i", 0.2792, 0.5216, 0.3956], ["H", "2i", 0.2733, 0.5435, 0.6886], ["H", "2i", 0.3399, 0.9484, 0.8103]], "relaxed_in": "r²SCAN", "starting_structure": "a calculated one from the Materials Project"}, "ground_state": {"method": "r²SCAN", "program": "dft", "energy_above_hull_meV_per_atom": 0, "band_gap_eV": 4.26, "band_gap_with_spin_orbit_eV": 4.26, "magnetic_order": "none"}, "notes_on_the_results": {"on_the_method": {"known_error": "In our tests on crystals other than halides to which it gave 4 to 6 eV, HSE06 missed 14 measured band gaps by 0.4 eV on average, nearly always too narrow, and 28 edges of absorption by as much, either way."}}, "run_times": {"this_property": ["HSE06 single point with band energies, 2 runs (22 atoms): 17 s (18 k-points, bands at 2 k-points) and 20 s (3×3×3 k-mesh, bands at 7 k-points) on 16 vCPUs (AMD EPYC).", "HSE06+SOC single point with band energies (22 atoms, 18 k-points, bands at 2 k-points): 2.0 min on 16 vCPUs (AMD EPYC).", "Together these used 42 vCPU-minutes."]}}